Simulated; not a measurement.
{"formula": "C5H8Cu2N4", "space_group": "Pna2_1", "property": "relaxed structure and formation energy", "method": {"name": "r²SCAN+rVV10", "program": "dft", "known_error": "On molecular and organic crystals with hydrogen in our tests, none with a Hubbard U, it put 14 formation energies 0.1 eV per atom below their measured enthalpies, and made volumes 5% too small, on average. Its competing phases and elements may have used any of our builds. Put on one zero, their energies agreed within 0.13 meV per atom in nine of ten, but about one magnetic run in fifty ended in another state."}, "notes": ["The hull is built from a list of measured and predicted phases of these elements, in the same method. Most of those were relaxed by a learned potential and then loosely by DFT, which in a few left the potential's cell as it was.", "In our tests the cohesive energies of 22 transition metals missed by 0.4 eV per atom on average, and a compound carries its elements' errors in proportion.", "The formation energy leaves out zero-point energy, which matters with so much hydrogen, and in our tests those of compounds rich in N–H bonds lay 0.06 to 0.19 eV per atom below their measured enthalpies.", "An organic compound can lie far above the hull and still keep, since its bonds change only over high barriers.", "The groups are judged by their atoms' distances, and leave out bonds to metals.", "A label such as Cu1 counts that element's sites, in the structure's order.", "The formation energy is relative to fcc Cu, graphite, N₂ molecules and H₂ molecules.", "Our list of phases has no other structure of this formula, so none was compared.", "The gap in r²SCAN+rVV10 is typically 20 to 30% too narrow, by our tests."], "caution": "Some of these results are doubtful; see the notes after them.", "values": {"formation_energy_eV_per_atom": -0.006, "energy_above_hull_meV_per_atom": 208, "cohesive_energy_eV_per_atom": 4.46, "band_gap_eV": 2.42, "gap_is_direct": false, "least_direct_gap_eV": 2.57, "density_g_per_cm3": 2.16, "volume_Å3_per_atom": 10.17, "magnetic_order": "none", "covalent_groups_of_non_metals_per_formula_unit": {"CN": 3, "C2H8N": 1}, "dimensions_of_bonding": 3, "is_polar": true, "nearest_neighbours_Å": {"N–H": 1.03, "C–H": 1.09, "C–N": 1.17, "Cu–C": 1.88, "Cu–N": 1.91}, "neighbours": {"Cu1": "2 N at 1.91 and 1.93 Å, 2 C at 1.93 and 2.17 Å and 1 Cu at 2.45 Å [CuN₂C₂ tetrahedron, uneven bonds, angles 104 to 117°]", "Cu2": "3 C (1 at 1.88, 1 at 1.94 and 1 at 2.15 Å), 1 N at 1.94 Å and 1 Cu at 2.45 Å [CuC₃N tetrahedron, uneven bonds, angles 96 to 116°]", "C1 and C2": "1 N at 1.17 Å and 2 Cu at 1.93 to 2.17 Å", "C3 and C4": "3 H at 1.09 Å and 1 N at 1.49 Å", "C5": "1 N at 1.17 Å and 1 Cu at 1.88 Å (N–C–Cu 176°)", "N1, N2 and N3": "1 C at 1.17 Å and 1 Cu at 1.91 to 1.94 Å (C–N–Cu 173 to 176°)", "N4": "2 H at 1.03 Å (107° apart) and 2 C at 1.49 Å (C–N–C 113°)", "H1, H2, H3, H4, H5 and H7": "1 C at 1.09 Å", "H6 and H8": "1 N at 1.03 Å, facing 1 N at 2.16 to 2.18 Å (N–H···N 152 to 154°)"}, "lowest_mixture_of_other_formulas": [{"formula": "NH3", "space_group": "P2_13", "share_of_atoms": 0.421, "formation_energy_eV_per_atom": -0.365, "structure_is_from": "the Materials Project"}, {"formula": "C3H6N6", "space_group": "P2_1/c", "share_of_atoms": 0.263, "formation_energy_eV_per_atom": -0.23}, {"formula": "C", "share_of_atoms": 0.21}, {"formula": "Cu", "share_of_atoms": 0.105}], "energy_above_that_mixture_meV_per_atom": 208}, "measured": ["Measured at an unlisted temperature: a = 13.504 Å, b = 7.445 Å and c = 8.206 Å (Pretsch et al., Zeitschrift für anorganische und allgemeine Chemie 630, 353, 2004; COD 1541800). The relaxed volume is 6.3% smaller. In the measured cell, the relaxed fractional coordinates put every atom but H within 0.13 Å of its measured place, and every H within 0.27 Å. A measured place of H is often rough, above all where it was found with X-rays, which hardly see H and put it too near the atom that it is bonded to. One C atom's nearest N in the measured crystal lies at 1.15 Å, and in the relaxed one those two lie 1.17 Å apart. Either the calculation or the measurement may be at fault, since published coordinates are often much less sure than the cell.", "Measured: volume 10.85 Å³/atom (diffraction)."], "structure": {"cell": {"a": 13.246, "b": 7.138, "c": 8.175}, "sites": [["Cu", "4a", 0.0589, 0.1521, 0], ["Cu", "4a", 0.0731, 0.6446, 0.3868], ["C", "4a", 0.0095, 0.4294, 0.0723], ["C", "4a", 0.0176, 0.9125, 0.3065], ["C", "4a", 0.1676, 0.6976, 0.8579], ["C", "4a", 0.1818, 0.1865, 0.538], ["C", "4a", 0.2119, 0.6681, 0.4284], ["N", "4a", 0.037, 1.004, 0.1917], ["N", "4a", 0.0393, 0.5104, 0.1873], ["N", "4a", 0.202, 0.1737, 0.9602], ["N", "4a", 0.2106, 0.7432, 0.0211], ["H", "4a", 0.0899, 0.746, 0.853], ["H", "4a", 0.1387, 0.253, 0.4405], ["H", "4a", 0.1539, 0.2304, 0.6568], ["H", "4a", 0.1704, 0.5464, 0.8416], ["H", "4a", 0.177, 0.0349, 0.5261], ["H", "4a", 0.1672, 0.6801, 0.11], ["H", "4a", 0.2129, 0.7674, 0.7652], ["H", "4a", 0.2041, 0.8852, 0.0389]], "relaxed_in": "r²SCAN+rVV10", "before_relaxation": {"source": "a measured one from the Crystallography Open Database", "space_group": "Pna2_1", "cell": {"a": 13.504, "b": 7.445, "c": 8.206}, "sites": [["Cu", "4a", 0.0649, 0.1521, 0], ["Cu", "4a", 0.0666, 0.6509, 0.3922], ["C", "4a", 0.0145, 0.4211, 0.0828], ["C", "4a", 0.0165, 0.9136, 0.3016], ["C", "4a", 0.1641, 0.7031, 0.8617], ["C", "4a", 0.1823, 0.1936, 0.5285], ["C", "4a", 0.2089, 0.6701, 0.4272], ["N", "4a", 0.0372, 0.9997, 0.1903], ["N", "4a", 0.0403, 0.5064, 0.1911], ["N", "4a", 0.207, 0.1688, 0.9574], ["N", "4a", 0.2105, 0.7444, 0.0222], ["H", "4a", 0.0962, 0.741, 0.863], ["H", "4a", 0.1469, 0.2563, 0.4443], ["H", "4a", 0.1554, 0.2254, 0.6328], ["H", "4a", 0.1672, 0.576, 0.8424], ["H", "4a", 0.1757, 0.0664, 0.512], ["H", "4a", 0.1777, 0.6849, 0.101], ["H", "4a", 0.1988, 0.7651, 0.7764], ["H", "4a", 0.2045, 0.8628, 0.0423]]}}, "notes_on_the_results": {"notes": ["DFT reaches this structure both by itself and after a learned potential has taken the relaxation's first steps. No distortion of lower symmetry was looked for, except any that an order of spins or orbitals brings, so the crystal may be unstable against one.", "Its volume ends 6% smaller than in the measured structure from which it began.", "The relaxed crystal is itself among the listed phases, and the Materials Project or the COD lists a sample in its space group.", "No moments survive from a start with parallel spins.", "The band gap is indirect, from a point near k = (0, 0, 0.4) to Γ. The least direct gap lies at a point near k = (0, 0, 0.1). Here k is in the reciprocal axes of the conventional cell."]}, "run_times": {"relaxation_and_ground_state": ["The learned potential PET-MAD, first guess at the structure, which DFT may not use (76 atoms): 26 s on 4 vCPUs (Intel Xeon).", "r²SCAN+rVV10 single point, 2 runs (76 atoms, 18 k-points, spin-polarised): 22 to 24 s each on 16 vCPUs (AMD EPYC).", "r²SCAN+rVV10 relaxation, 4 runs (76 atoms): from 14 s (8 k-points, 5 steps) to 62 s (18 k-points, 12 steps) on 16 vCPUs (AMD EPYC), summing to 2.1 min.", "r²SCAN+rVV10 single point with band energies, 3 runs (76 atoms, 18 k-points): from 20 s (bands at 9 k-points) to 49 s (bands at 61 k-points) on 16 vCPUs, summing to 99 s.", "Together these used 74 vCPU-minutes."]}}